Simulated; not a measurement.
{"fragment": "CC(O)CHC(O)O", "formula": "C4HO3", "face": "Pt(111)", "about": "Part of a network of reactions for the thermal atomic layer deposition of Pt on itself. The slab was cut from the crystal at rev-vdW-DF2's lattice (a = 3.954 Å), and is 6.8 Å thick, with its lowest 50% of atoms held. In rev-vdW-DF2's tests of this slab with Cl, CO and an adatom, a finer k-mesh than the energies' moved an energy of adsorption by up to 0.02 eV (1.5%), a wider cell (where the site was the same) by 0.03 eV (1.7%), and more held layers by 0.04 eV (2.7%), where the percentages are of those energies' mean size.", "method": "Plane-wave PAW DFT. rev-vdW-DF2 made the structures and vibrations, from starts that learned potentials proposed, and r²SCAN+rVV10, optB88-vdW and RPBE are single points on those structures. optB88-vdW is close kin to rev-vdW-DF2, so their agreement shows little, and RPBE has no dispersion, so it binds large fragments too weakly. A star marks what is adsorbed. Each fragment is alone in its cell on a clean face, where a film that grows is crowded and rough. Energies are electronic, with no zero-point energy unless they say so. The slab is Pt76, with its lowest 38 atoms held, in a cell of 1.29 nm² by 22.5 Å, with a dipole correction. Its k-mesh is 2×2 shifted for structures and 3×3 shifted for energies, which are extrapolated from a Gaussian smearing of 0.2 eV. Each energy had a search for lower electronic states. rev-vdW-DF2's also tested for a magnet, and the other methods have spin only where it found one. Free molecules and solids were relaxed in rev-vdW-DF2 too, in cells and meshes of their own, and each method has one cutoff for them and the slab. Atoms count as bonded within 1.22 times the sum of their covalent radii plus 0.1 Å, and hollows of different stacking aren't told apart. Wavenumbers are with the slab held still, so by the reduced mass the stretch of a bond to one of its atoms is too low, by up to about half where that atom is much the lighter.", "search": "The learned potential PET-MAD relaxed 112 starts, which were made by docking it at random sites. It then tried 96 changes to the lowest. Another learned potential relaxed 144 more starts. DFT relaxed 3 of the proposed structures.", "known_errors": ["Against 9 binding energies of H, O and small molecules on Ru, Rh and Ir, derived from measurements, the mean absolute error was 0.33 eV (29% of the mean size) in rev-vdW-DF2, 0.49 (43%) in r²SCAN+rVV10, 0.33 (29%) in optB88-vdW and 0.29 (25%) in RPBE. In rev-vdW-DF2, all of them were too strong. RPBE's error is mostly that of NH₃ and two alkanes, which it binds too weakly or not at all. In rev-vdW-DF2, 7 differences between them of over 0.2 eV (0.61 on average) were 25% off, and 100% had the right sign. So rev-vdW-DF2 missed our pass mark (0.2 eV and 25%, with differences under 50% off and 85% right in sign). Trends between faces are barely tested. No measured case had a halogen, a precursor or a large ligand, or was on Mo or a compound.", "A random 75 early fragments were searched again, about three times as hard and from another seed. In rev-vdW-DF2 that found a state over 0.1 eV lower (3% of a mean formation energy) in 6 of them, by at most 0.8 eV. The larger ones among them had had about 50 to 65 starts on PET-MAD, where later ones have 112."], "first_starts_that_became_something_else_on_PET-MAD": {"cyclo[C(O)CHC(O)CO]*": 7, "OC(O)CHCCO*": 2, "cyclo[C(O)CH(C(C)(O))O]*": 1}, "formation_energy_eV": {"reaction": "4 CH4(g) + 3 H2O(g) → CC(O)CHC(O)O* + 10.5 H2(g)", "rev-vdW-DF2": 6.95, "r²SCAN+rVV10": 7.32, "optB88-vdW": 6.88, "RPBE": 9.03, "range": "2.15 eV, 28% of their mean size (0.44 eV without RPBE)", "signs": "agree"}, "in_rev-vdW-DF2": {"bonded": "C to 3 Pt; C to 1 Pt; O to 1 Pt (×2)", "bonds_to_the_slab_Å": {"C1–Pt(s)": [1.97, 1.97, 2.1], "C4–Pt(s)": [2.16], "O7–Pt(s)": [2.12], "O8–Pt(s)": [2.13]}, "own_bonds_Å": {"C1–C2": 1.51, "C2–O3": 1.2, "C2–C4": 1.52, "C4–H5": 1.1, "C4–C6": 1.48, "C6–O7": 1.29, "C6–O8": 1.29}, "bader_charge_e": -0.79, "bader_charges_e": {"C1": -0.26, "C2": 1.08, "O3": -1.04, "C4": -0.09, "H5": 0.1, "C6": 1.49, "O7": -1.03, "O8": -1.04}, "work_function_eV": {"clean": 5.95, "with_it": 6.26}, "d_band_centre_of_the_bonded_atoms_when_clean_eV": -2.18, "largest_move_of_a_slab_atom_Å": 0.21, "wavenumbers_cm-1": "63 102 123 167 257 288 299 353 416 463 553 570 602 670 728 872 908 935 1031 1173 1238 1316 1724 3041", "poses_and_their_eV_above_it_on_the_structures_mesh": [["C to 3 Pt; C to 1 Pt; O to 1 Pt (×2)", 0.0], ["C to 3 Pt; C to 1 Pt; O to 1 Pt (×2)", 0.17], ["C to 3 Pt; C to 1 Pt; O to 1 Pt", 0.19]], "structure_Å": "C1 0.00 0.00 1.14; C2 -0.29 0.44 2.56; O3 -0.03 -0.10 3.60; C4 -1.11 1.69 2.31; H5 -2.10 1.72 2.77; C6 -0.39 2.99 2.20; O7 -1.11 4.06 2.12; O8 0.89 2.99 2.12; Pt(s) 1.63 0.27 0.08; Pt(s) -1.18 1.43 0.16; Pt(s) -0.75 -1.50 0.11; Pt(s) -1.43 4.28 0.03; Pt(s) 1.29 3.10 0.03"}, "run_times": ["a search for a fragment's poses with the learned potential PET-MAD (84 atoms): 1,046 s on 16 vCPUs (Intel Xeon).", "relaxations with a learned potential, and not DFT (84 atoms): 22 s on one shared H100.", "rev-vdW-DF2 relaxation of a slab, 4 runs (76 to 84 atoms): 80 to 187 s each on 16 vCPUs (AMD EPYC, Intel Xeon).", "rev-vdW-DF2 single point on a slab, with a search for lower electronic states, 3 runs (76 to 84 atoms): 46 to 1,075 s each on 16 vCPUs (AMD EPYC, Intel Xeon).", "r²SCAN+rVV10 single point on a slab, with a search for lower electronic states, 2 runs (76 to 84 atoms): 208 to 485 s each on 16 vCPUs (AMD EPYC, Intel Xeon).", "optB88-vdW single point on a slab, with a search for lower electronic states, 2 runs (76 to 84 atoms): 71 to 80 s each on 16 vCPUs (AMD EPYC).", "RPBE single point on a slab, with a search for lower electronic states, 2 runs (76 to 84 atoms): 78 to 171 s each on 16 vCPUs (AMD EPYC, Intel Xeon).", "rev-vdW-DF2 force constants of an adsorbate by finite differences in the DFT code, 2 runs (84 atoms): 423 to 1,434 s each on 16 vCPUs (AMD EPYC, Intel Xeon)."]}